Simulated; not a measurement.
{"material": "amorphous SiO₂/largely crystalline HfO₂ with an oxide layer of 50% Ca and 50% V", "family": "dipole layers between amorphous silica and largely crystalline hafnia", "design": {"dopant": "V", "codopant": "Ca", "share": 50}, "added_cations_1e14_per_cm2": {"Ca": 3.63, "V": 3.63}, "method": "Learned potentials made this structure. NEP89 quenched the two films, and PET-MAD relaxed them, and then, with every mass set to 25 u, melted the middle of the stack at 5000 K, held it at 3200 K for 4.5 ps, cooled it to 1400 K in 9 ps and then to 100 K, and relaxed it. r²SCAN at 500 eV (PAW, Γ point, dipole correction) then relaxed it for up to 12 steps, towards 0.12 eV/Å. Atoms tagged 0 stayed where the potentials put them, and those tagged 2 moved as one body. The undoped stacks' and crystalline oxides' values were calculated beforehand in the DFT code, with the same PAW files. A threshold shift is the vacuum step of a blank, which is the same stack with a layer of HfO₂, less this stack's.", "check_against_measurements": "This method missed its check: for six elements, differences between mean shifts were 0.32 V off, where 0.25 was allowed and predicting no change gives 0.44. That supports a large change's direction, and not its size. The other quantities are unchecked. No measured shift was compared for Ca. No measured shift was compared for V.", "limits": "There is no silicon channel, gate metal or fixed charge, and the layer was put at the interface by hand. The potentials have no explicit long-range electrostatics. PET-MAD's energies favour large dipoles more than r²SCAN's do, so it probably exaggerates differences between layers. The slab's free faces can set its gap. The melt's height is fixed by an assumed volume for each oxide, which the added thickness mostly repeats.", "note": "This is one small glass. Its step scatters from glass to glass by 0.6 to 1.2 V, depending on the layer, so only the mean of many is a prediction. A state's shares are as the DFT code divides it among the atoms, and another division would give other shares.", "zero_of_the_shifts": "The blank only adds HfO₂ to HfO₂, which should shift nothing, yet its vacuum step lies 0.26 ± 0.05 V from that of the stack with no layer, for an unknown cause. So the zero of these shifts is unsure by about that much, and those from the blank were mostly more negative than the measured ones.", "threshold_shift_of_all_cells_V": {"mean": -0.454, "standard_error": 0.074, "cells": 126, "mean_from_the_stack_with_no_layer": -0.197}, "r2SCAN": {"vacuum_step_hafnia_less_silica_eV": -0.855, "slab_gap_eV": 2.0, "highest_filled_state_shares": {"O": 0.94, "Si": 0.0, "Hf": 0.05, "Ca": 0.0, "V": 0.0}, "lowest_empty_state_shares": {"O": 0.28, "Si": 0.02, "Hf": 0.0, "Ca": 0.0, "V": 0.7}, "threshold_shift_V": -0.805, "largest_force_left_eV_per_angstrom": 0.081, "dopants": {"Ca": {"effective_coordination_number": 4.77, "oxygen_bond_angstrom": 2.333, "share_of_its_oxygens_on_Si": 0.25, "share_of_its_oxygens_on_Hf": 0.56}, "V": {"effective_coordination_number": 4.04, "oxygen_bond_angstrom": 1.727, "share_of_its_oxygens_on_Si": 0.19, "share_of_its_oxygens_on_Hf": 0.5}}, "Si_O_Si_bridges": 43, "oxygens_on_one_Si": 10, "O_O_bonds": 0}, "structure_from_the_learned_potentials": {"cell_angstrom": [10.5, 10.5, 29.0], "elements": "O O O O O O Si O O O O Si O Si O O O O O O Si Si O O O Si O O Si Si O O Si O O O Si Si O O O Si O Si O Si O O O O O Si Si Si O O Si Si O Si O Si O Si O O O Si O O O Si O Hf Hf O O Hf O Hf Hf O O Hf O O Hf O O O O O Hf Hf Hf O O O O O O Hf O Hf O O O Hf O Hf O Hf Hf Hf O O Hf O O O O O O Hf O O O O O O O O Hf O O O Hf Hf O O Hf Hf O O Ca O V V O O V O O O O Ca O O O O Ca V O Ca O O", "tags": "0111001010010010101010111001010000101100101101000110011100100100110111011222112211222222211111112221222212221112211111212111122211211221212221111111111111111111111111", "positions_angstrom": [[5.513, 0.102, 5.36], [9.638, 0.379, 9.4], [10.306, 6.533, 12.002], [5.764, 7.15, 10.436], [1.048, 9.253, 6.123], [4.401, 6.578, 8.248], [4.409, 3.453, 9.471], [0.268, 1.223, 5.318], [6.689, 1.113, 12.268], [9.171, 1.807, 7.305], [7.974, 6.078, 5.19], [6.816, 1.655, 13.812], [6.774, 4.021, 6.169], [9.333, 6.546, 7.932], [6.683, 3.283, 13.775], [2.059, 8.61, 8.437], [9.675, 8.89, 11.076], [5.366, 3.629, 8.25], [9.292, 6.719, 9.553], [2.837, 3.448, 8.81], [4.959, 7.797, 9.21], [8.251, 4.642, 5.969], [5.081, 2.279, 10.373], [7.85, 7.189, 11.855], [4.854, 5.003, 14.831], [6.03, 10.327, 8.374], [4.247, 4.987, 6.206], [6.485, 0.18, 9.863], [10.263, 1.562, 8.457], [2.363, 8.89, 9.986], [8.074, 7.434, 7.377], [4.642, 2.486, 5.951], [9.298, 1.867, 5.684], [9.106, 3.44, 5.247], [10.049, 1.002, 11.786], [2.879, 0.58, 5.858], [6.46, 1.53, 10.749], [1.394, 6.382, 11.619], [4.71, 0.629, 7.833], [7.489, 8.835, 5.263], [2.041, 2.88, 14.151], [4.408, 0.924, 6.243], [1.946, 7.759, 11.039], [2.905, 2.599, 12.79], [7.22, 0.104, 7.32], [5.432, 4.321, 13.499], [5.75, 8.758, 8.136], [9.016, 5.047, 7.358], [2.831, 7.26, 6.302], [2.048, 3.061, 11.461], [1.477, 10.166, 10.479], [1.318, 0.357, 6.239], [1.547, 7.996, 7.029], [2.387, 4.133, 10.266], [2.113, 5.855, 12.929], [1.361, 5.344, 10.338], [7.268, 7.373, 5.944], [4.265, 6.544, 6.626], [5.638, 8.083, 13.043], [5.257, 3.793, 6.638], [1.049, 0.831, 7.776], [6.242, 6.996, 11.986], [5.643, 7.14, 5.984], [7.098, 10.354, 5.708], [3.957, 4.633, 10.504], [3.973, 8.883, 9.971], [0.276, 7.023, 7.312], [10.374, 10.279, 10.718], [5.957, 5.486, 12.487], [10.456, 2.804, 9.505], [8.124, 0.929, 5.046], [9.228, 7.322, 11.068], [8.784, 0.893, 17.78], [0.4, 1.884, 23.523], [0.4, 7.139, 23.521], [5.653, 3.037, 23.945], [0.514, 7.513, 18.187], [5.402, 8.511, 17.843], [9.154, 8.289, 23.946], [9.151, 9.724, 22.417], [2.108, 8.628, 18.757], [9.197, 9.806, 20.223], [2.145, 8.287, 23.947], [7.4, 7.14, 23.526], [7.4, 0.635, 21.936], [3.899, 0.635, 21.934], [2.15, 4.473, 22.424], [5.651, 8.288, 23.954], [9.151, 5.846, 23.895], [3.589, 7.392, 18.094], [5.684, 10.008, 20.366], [2.144, 4.666, 20.231], [9.396, 0.473, 15.921], [5.323, 9.251, 14.669], [7.492, 0.416, 19.634], [9.173, 4.761, 20.303], [7.404, 3.361, 22.13], [3.9, 5.886, 21.939], [0.403, 5.878, 21.942], [8.952, 7.162, 19.508], [0.402, 3.352, 22.132], [3.9, 7.137, 23.526], [5.647, 0.597, 23.891], [2.149, 9.722, 22.416], [0.316, 4.861, 18.184], [0.4, 8.602, 22.123], [2.153, 5.844, 23.896], [5.652, 4.477, 22.42], [6.055, 10.071, 16.496], [4.09, 0.542, 19.816], [8.211, 1.147, 14.456], [5.65, 9.725, 22.422], [9.154, 4.475, 22.423], [7.348, 5.827, 19.78], [7.324, 9.174, 18.505], [5.821, 1.276, 18.587], [2.633, 0.888, 14.935], [3.833, 9.843, 18.236], [2.148, 3.034, 23.952], [5.589, 4.821, 20.355], [3.901, 3.36, 22.135], [5.765, 7.113, 19.302], [8.908, 1.86, 20.059], [3.962, 6.09, 19.755], [1.33, 5.537, 15.58], [9.149, 0.594, 23.89], [3.901, 8.608, 22.137], [0.4, 0.628, 21.938], [9.164, 9.086, 16.268], [3.94, 1.556, 16.417], [7.399, 5.887, 21.942], [4.311, 3.378, 12.817], [9.35, 8.787, 18.238], [9.151, 3.036, 23.949], [5.648, 5.846, 23.894], [2.103, 7.23, 20.186], [7.401, 1.891, 23.519], [0.22, 6.14, 19.781], [7.399, 8.609, 22.135], [2.149, 0.592, 23.888], [3.899, 1.887, 23.52], [0.124, 0.848, 19.859], [2.222, 10.143, 20.273], [3.717, 4.759, 18.277], [5.575, 4.598, 16.896], [2.164, 3.263, 17.071], [2.493, 3.49, 18.906], [0.872, 4.312, 16.641], [3.083, 1.003, 12.969], [0.809, 0.564, 15.461], [5.575, 1.262, 16.782], [5.587, 0.843, 14.502], [10.103, 3.442, 15.963], [3.416, 9.462, 14.852], [1.069, 2.457, 19.191], [0.418, 4.431, 13.729], [0.54, 10.03, 18.347], [6.543, 2.545, 16.422], [7.405, 4.902, 18.082], [7.788, 2.448, 10.402], [3.25, 6.566, 14.833], [9.45, 2.464, 10.961], [3.656, 2.47, 19.511], [8.944, 3.321, 18.3], [9.579, 3.664, 12.016], [5.341, 7.716, 16.003]]}, "structure_after_r2SCAN": {"cell_angstrom": [10.5, 10.5, 29.0], "elements": "O O O O O O Si O O O O Si O Si O O O O O O Si Si O O O Si O O Si Si O O Si O O O Si Si O O O Si O Si O Si O O O O O Si Si Si O O Si Si O Si O Si O Si O O O Si O O O Si O Hf Hf O O Hf O Hf Hf O O Hf O O Hf O O O O O Hf Hf Hf O O O O O O Hf O Hf O O O Hf O Hf O Hf Hf Hf O O Hf O O O O O O Hf O O O O O O O O Hf O O O Hf Hf O O Hf Hf O O Ca O V V O O V O O O O Ca O O O O Ca V O Ca O O", "tags": "0111001010010010101010111001010000101100101101000110011100100100110111011222112211222222211111112221222212221112211111212111122211211221212221111111111111111111111111", "positions_angstrom": [[5.513, 0.102, 5.36], [9.629, 0.375, 9.389], [10.285, 6.526, 11.977], [5.728, 7.097, 10.439], [1.048, 9.253, 6.123], [4.401, 6.578, 8.248], [4.399, 3.443, 9.467], [0.268, 1.223, 5.318], [6.574, 1.033, 12.277], [9.171, 1.807, 7.305], [7.974, 6.078, 5.19], [6.627, 1.53, 13.838], [6.774, 4.021, 6.169], [9.333, 6.546, 7.932], [6.539, 3.162, 13.814], [2.059, 8.61, 8.437], [9.603, 8.88, 11.075], [5.366, 3.629, 8.25], [9.274, 6.715, 9.547], [2.837, 3.448, 8.81], [4.958, 7.792, 9.215], [8.251, 4.642, 5.969], [5.055, 2.255, 10.356], [7.808, 7.107, 11.849], [4.718, 4.917, 14.813], [6.03, 10.327, 8.374], [4.247, 4.987, 6.206], [6.471, 0.152, 9.867], [10.263, 1.562, 8.457], [2.354, 8.885, 9.992], [8.074, 7.434, 7.377], [4.642, 2.486, 5.951], [9.298, 1.867, 5.684], [9.106, 3.44, 5.247], [10.011, 0.986, 11.783], [2.879, 0.58, 5.858], [6.41, 1.487, 10.767], [1.37, 6.368, 11.593], [4.71, 0.629, 7.833], [7.489, 8.835, 5.263], [1.898, 2.78, 14.106], [4.408, 0.924, 6.243], [1.937, 7.745, 11.034], [2.784, 2.519, 12.757], [7.22, 0.104, 7.32], [5.319, 4.227, 13.501], [5.75, 8.758, 8.136], [9.016, 5.047, 7.358], [2.831, 7.26, 6.302], [1.971, 3.06, 11.429], [1.436, 10.138, 10.479], [1.318, 0.357, 6.239], [1.547, 7.996, 7.029], [2.373, 4.129, 10.26], [2.071, 5.802, 12.892], [1.36, 5.356, 10.291], [7.268, 7.373, 5.944], [4.265, 6.544, 6.626], [5.57, 7.966, 13.042], [5.257, 3.793, 6.638], [1.049, 0.831, 7.776], [6.196, 6.894, 11.991], [5.643, 7.14, 5.984], [7.098, 10.354, 5.708], [3.945, 4.614, 10.515], [3.966, 8.876, 9.975], [0.276, 7.023, 7.312], [10.334, 10.256, 10.716], [5.91, 5.374, 12.486], [10.422, 2.804, 9.505], [8.124, 0.929, 5.046], [9.183, 7.304, 11.067], [8.496, 0.715, 17.742], [0.058, 1.675, 23.515], [0.058, 6.93, 23.514], [5.31, 2.828, 23.937], [0.179, 7.316, 18.211], [5.074, 8.341, 17.835], [8.812, 8.079, 23.938], [8.809, 9.514, 22.41], [1.779, 8.42, 18.756], [8.858, 9.608, 20.199], [1.803, 8.077, 23.94], [7.058, 6.931, 23.519], [7.057, 0.425, 21.929], [3.557, 0.425, 21.927], [1.808, 4.264, 22.417], [5.308, 8.079, 23.946], [8.808, 5.637, 23.887], [3.273, 7.196, 18.088], [5.338, 9.803, 20.349], [1.785, 4.454, 20.232], [9.168, 0.232, 15.932], [5.107, 9.137, 14.637], [7.149, 0.224, 19.629], [8.862, 4.553, 20.291], [7.061, 3.152, 22.122], [3.558, 5.676, 21.932], [0.061, 5.668, 21.934], [8.607, 6.952, 19.506], [0.06, 3.142, 22.125], [3.557, 6.927, 23.518], [5.305, 0.387, 23.884], [1.807, 9.512, 22.408], [0.044, 4.713, 18.157], [0.058, 8.392, 22.115], [1.811, 5.635, 23.888], [5.31, 4.268, 22.413], [5.749, 9.921, 16.491], [3.738, 0.342, 19.808], [7.981, 0.971, 14.519], [5.308, 9.516, 22.414], [8.812, 4.266, 22.416], [7.028, 5.602, 19.77], [6.99, 8.994, 18.488], [5.465, 1.097, 18.587], [2.383, 0.747, 14.834], [3.495, 9.656, 18.221], [1.806, 2.824, 23.945], [5.249, 4.611, 20.338], [3.558, 3.15, 22.128], [5.454, 6.868, 19.226], [8.562, 1.648, 20.052], [3.639, 5.872, 19.739], [1.22, 5.481, 15.583], [8.807, 0.385, 23.882], [3.559, 8.399, 22.129], [0.057, 0.418, 21.93], [8.872, 8.86, 16.261], [3.628, 1.382, 16.368], [7.057, 5.678, 21.934], [4.198, 3.285, 12.81], [9.015, 8.575, 18.245], [8.808, 2.827, 23.942], [5.306, 5.637, 23.886], [1.787, 7.028, 20.184], [7.058, 1.681, 23.511], [-0.106, 5.943, 19.79], [7.057, 8.399, 22.128], [1.807, 0.382, 23.881], [3.557, 1.677, 23.513], [-0.21, 0.642, 19.848], [1.88, 9.935, 20.264], [3.365, 4.537, 18.276], [5.279, 4.444, 16.918], [1.811, 3.078, 17.04], [2.097, 3.299, 18.884], [0.635, 4.255, 16.594], [2.899, 0.916, 12.868], [0.57, 0.385, 15.371], [5.256, 1.103, 16.781], [5.362, 0.718, 14.468], [9.887, 3.493, 15.794], [3.191, 9.324, 14.72], [0.638, 2.285, 19.128], [0.352, 4.415, 13.701], [0.203, 9.832, 18.325], [6.197, 2.402, 16.434], [7.122, 4.662, 18.087], [7.749, 2.395, 10.443], [3.118, 6.511, 14.837], [9.416, 2.445, 10.959], [3.225, 2.245, 19.508], [8.721, 3.132, 18.305], [9.52, 3.66, 11.993], [5.03, 7.594, 15.976]]}, "run_times": ["melt and quench of 2 cells with the learned potential PET-MAD, 64 runs (166 atoms): 2,355 to 5,177 s each on 4 vCPUs (AMD EPYC, Intel Xeon).", "r²SCAN relaxation, 128 runs (166 atoms): 123 to 894 s each on 16 vCPUs (AMD EPYC, Intel Xeon).", "HSE06 single point, 4 runs (166 atoms): 862 to 1,132 s each on 16 vCPUs (Intel Xeon)."]}